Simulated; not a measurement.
{"formula": "Ca2Fe2P2N", "space_group": "C2/m", "property": "electric field gradients and quadrupole couplings", "method": {"name": "r²SCAN", "program": "dft", "known_error": "In our tests on 74 crystals, none a known magnet or with a U, 83 quadrupole couplings lay typically 10% from the measured ones, but small ones can be far off, and in four salts with nearly degenerate d orbitals Fe's Mössbauer splittings were mostly 1.6 to 3 times too large."}, "notes": ["The gradients are for atoms at rest. Vzz is the tensor's principal value of largest size. A coupling is the size of eQVzz/h, for the isotope's tabulated quadrupole moment Q (Stone, IAEA, INDC(NDS)-0833, 2021).", "The gradients are those of the magnetic state, whose order, uneven filling of the orbitals or slight distortion can give a site a gradient or an asymmetry that the structure's symmetry forbids. Where it makes a site's atoms differ, the largest is given. An NQR line leaves out the hyperfine field of that order, which would split it.", "The remaining notes are on the crystal's structure and ground state.", "r²SCAN's large moments can open a gap in a chalcogenide or pnictide of Fe, Co or Ni that is really a metal, as FeSe is, though a real gap may also be over twice as wide.", "r²SCAN can choose the wrong magnetic order, or give one to a crystal that really has none."], "caution": "Some of these results are doubtful; see the notes after them.", "structure": {"cell": {"a": 10.926, "b": 3.725, "c": 6.708, "beta": 122.44}, "sites": [["Ca", "4i", 0.4452, 0, 0.7038], ["Fe", "4i", 0.1877, 0, 0.0712], ["P", "4i", 0.1837, 0, 0.7199], ["N", "2a", 0, 0, 0]], "relaxed_in": "r²SCAN", "starting_structure": "a calculated one from the Alexandria database"}, "values": {"sites": {"Ca": {"Vzz_1e21_V_per_m2": -1.1, "asymmetry": 0.71, "isotope": "43Ca", "quadrupole_coupling_size_MHz": 1.09, "highest_NQR_line_MHz": 0.221}, "Fe": {"Vzz_1e21_V_per_m2": 2.86, "asymmetry": 0.86}, "P": {"Vzz_1e21_V_per_m2": 0.86, "asymmetry": 0.26}, "N": {"Vzz_1e21_V_per_m2": -1.17, "asymmetry": 0.18, "Vzz_axis": "towards a neighbouring Fe", "isotope": "14N", "quadrupole_coupling_size_MHz": 0.579, "highest_NQR_line_MHz": 0.461}}}, "ground_state": {"method": "r²SCAN", "program": "dft", "energy_above_hull_meV_per_atom": 0, "magnetic_order": "antiferromagnetic"}, "notes_on_the_results": {"notes": ["By Löwdin's projections, N's p orbital along the axis of Vzz holds 1.44 electrons, and the two across it 1.45 each on average. These counts move charge from anions to cations, so they compare only between sites with like neighbours, and to about 0.03 electron. In our tests an imbalance of under 0.2 electron followed the gradient poorly.", "Where the asymmetry is near 1, Vzz's sign and axis say little.", "The remaining notes are on the crystal's structure and ground state.", "In its magnetic order, a distortion shifts atoms by up to 0.04 Å, which is averaged out in the structure that is given."]}, "run_times": {"this_property": ["r²SCAN single point with electric field gradients (28 atoms, 240 k-points, spin-polarised): 77 s on 16 vCPUs (AMD EPYC).", "r²SCAN single point (28 atoms, 240 k-points, spin-polarised): 1.8 min on 16 vCPUs (AMD EPYC).", "Together these used 50 vCPU-minutes."]}}